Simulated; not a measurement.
{"formula": "RbYZnS3", "space_group": "Cmcm", "property": "orbital make-up of the electronic states", "method": {"name": "r²SCAN+rVV10, with Löwdin's projections of the states", "program": "our DFT code", "known_error": "In our tests on 61 crystals, our DFT code and VASP agreed within 0.05 eV on a centre and 1 point on a share nine times in ten, but another choice of orbitals often changes a share by 10 to 60% of itself, and typically moves a centre by 0.1 eV, or by 0.3 for an early metal's d and 0.7 for a metal's p."}, "notes": ["Our DFT code projects the states on free atoms' orbitals, made orthogonal by Löwdin's method, and our own script averages over energy, so counts and shares are approximate.", "A shell's centre is the mean energy of the middle 80% of its filled states, over all its element's atoms, and its marks are the means around their 10% and 90% points. Its count includes its share of the bonds, so a formally empty shell has one too.", "In our tests against measurement (in arXiv:1505.05245 and arXiv:2007.11150), r²SCAN put the d states of Zn and Cd 1.6 to 3.2 eV too high.", "Energies are from the valence-band top, and states are counted down to −17 eV. A shell may have gaps between its marks, so its centre is a mean and needn't be a level. Weight in a distant band can pull a mark far out, and the centre too.", "The shares of the highest filled and the lowest empty state are means over any states that are degenerate with them. Those within 0.3 eV can differ, since a flatter band nearby can outweigh that state.", "The rest of the states lies in shells that aren't named, such as most elements' outer s, or in no orbital, as between the atoms. Most metals' empty p shells aren't projected on, so their neighbours' counts and shares take in part of that weight.", "The d shell of Y is wide enough to take in part of the neighbours' states, so its weight in the filled states can be too high.", "These states are calculated without spin–orbit coupling, which would split Rb 4p.", "The remaining notes are on the crystal's structure and ground state.", "The gap in r²SCAN+rVV10 is typically 20 to 30% too narrow, by our tests."], "values": {"filled_shells": {"Rb 4p": {"electrons_per_atom": 6.0, "centre_eV": -9.95, "lower_mark_eV": -10.2, "upper_mark_eV": -9.9}, "Y 4d": {"electrons_per_atom": 1.8, "centre_eV": null, "lower_mark_eV": null, "upper_mark_eV": -1.1}, "Zn 3d": {"electrons_per_atom": 10.0, "centre_eV": -6.09, "lower_mark_eV": -6.2, "upper_mark_eV": -5.6}, "S 3p": {"electrons_per_atom": 5.0, "centre_eV": -1.68, "lower_mark_eV": -3.7, "upper_mark_eV": -0.5}}, "shares_within_0.3_eV_of_the_valence_band_top_percent": {"S 3p": 94, "Zn 3d": 2, "Y 4d": 1, "the rest": 2}, "shares_within_0.3_eV_of_the_conduction_band_bottom_percent": {"Y 4d": 67, "S 3p": 10, "the rest": 22}, "shares_of_the_highest_filled_state_percent": {"S 3p": 96, "Zn 3d": 2, "the rest": 1}, "shares_of_the_lowest_empty_state_percent": {"Y 4d": 70, "S 3p": 8, "the rest": 22}}, "structure": {"cell": {"a": 3.975, "b": 14.489, "c": 10.507}, "sites": [["Rb", "4c", 0, 0.2591, 0.25], ["Y", "4a", 0, 0, 0], ["Zn", "4c", 0, 0.5404, 0.25], ["S", "4c", 0, 0.944, 0.25], ["S", "8f", 0, 0.3782, 0.5625]], "relaxed_in": "r²SCAN+rVV10", "starting_structure": "a calculated one, made by putting other elements into a structure from the Materials Project or the Crystallography Open Database and relaxing it with the learned potential PET-OMat"}, "ground_state": {"method": "r²SCAN+rVV10", "program": "our DFT code", "energy_above_hull_meV_per_atom": 8, "magnetic_order": "none"}, "notes_on_the_results": {"notes": ["Part of Y 4d lies far down, among the s bands, which pull its lower mark down to −11.6 eV, and can pull its centre too, which comes out at −3.28 eV, so neither is given as a value.", "The highest energy at which Rb 4p holds most of the states is −9.82 eV, and the next band begins 3.50 eV above that."]}, "run_times": {"this_property": ["Our DFT code, r²SCAN+rVV10 single point with density of states (12 atoms, 147 k-points, 1,350-point k-mesh for the density of states): 34 s on 16 vCPUs (Intel Xeon)."]}}